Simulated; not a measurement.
{"formula": "Na5MoO4N", "space_group": "Cmcm", "property": "spin–orbit splittings at the band edges", "method": {"name": "r²SCAN with spin–orbit coupling", "program": "dft", "known_error": "In our tests on 11 semiconductors with no atom heavier than tellurium, r²SCAN's split-off energies were typically 5% under the measured ones (in Carrier and Wei, arXiv:cond-mat/0403409), while its gaps are usually too narrow, and its spin splittings have had only one test against measurement (Sakano et al., arXiv:1205.3005)."}, "notes": ["The bands, and so the gap, were made self-consistent with spin–orbit coupling, with no atom moved.", "The crystal has an inversion, which with time reversal keeps every level twofold, so no band's spins are split.", "Coordinates of k are in the reciprocal axes of the conventional cell.", "The remaining notes are on the crystal's structure and ground state.", "The gap in r²SCAN is typically 20 to 30% too narrow, by our tests."], "values": {"r²SCAN_gap_without_the_coupling_eV": 2.96, "r²SCAN_gap_with_the_coupling_eV": 2.96, "valence_top_at": "Γ", "conduction_bottom_at": "zone-boundary point k = (1, 0, 0)", "valence_spin_splitting_meV": 0, "valence_spin_splitting_coefficient_α_eV_Å": 0, "conduction_spin_splitting_meV": 0, "conduction_spin_splitting_coefficient_α_eV_Å": 0}, "structure": {"cell": {"a": 9.766, "b": 5.772, "c": 10.647}, "sites": [["Na", "4a", 0, 0, 0], ["Na", "8e", 0.3095, 0, 0], ["Na", "8g", 0.1883, 0.142, 0.25], ["Mo", "4c", 0, 0.7082, 0.25], ["O", "16h", 0.1376, 0.1958, 0.6274], ["N", "4c", 0, 0.4069, 0.25]], "relaxed_in": "r²SCAN", "starting_structure": "a calculated one from the Materials Project"}, "ground_state": {"method": "r²SCAN", "program": "dft", "energy_above_hull_meV_per_atom": 0, "magnetic_order": "none"}, "notes_on_the_results": {"notes": ["Without the coupling, neither edge is a threefold level that lies clear of the other bands, so no split-off energy is given."]}, "run_times": {"this_property": ["r²SCAN+SOC single point with band energies (22 atoms, 32 k-points, with a search for the band edges over many further k-points): 13 s on 16 vCPUs (AMD EPYC)."]}}